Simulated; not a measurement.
{"formula": "Sn2SeBrCl", "space_group": "P2/c", "property": "relaxed structure and formation energy", "method": {"name": "r²SCAN+rVV10", "program": "our DFT code"}, "notes": ["A learned potential took the relaxation's first steps, and DFT finished it. No distortion of lower symmetry was looked for, except any that an order of spins or orbitals brings, so the crystal may be unstable against one.", "The values with spin–orbit coupling rest on a further run, with no atom moved. All the others leave it out. In our tests on six compounds, our DFT code and VASP differed by 0.01 eV per atom on average in the coupling's effect on the formation energy.", "The hull is built from a list of measured and predicted phases of these elements, in the same method. Most of those were relaxed by a learned potential and then loosely by DFT, which in a few left the potential's cell as it was.", "Our list of phases has no other structure of this formula, so none was compared."], "caution": "Some of these results are doubtful; see the notes after them.", "values": {"formation_energy_eV_per_atom": -0.715, "energy_above_hull_meV_per_atom": 100, "cohesive_energy_eV_per_atom": 3.2, "band_gap_eV": 1.04, "gap_is_direct": false, "least_direct_gap_eV": 1.38, "density_g_per_cm3": 4.55, "volume_Å3_per_atom": 31.49, "magnetic_order": "none", "formation_energy_with_spin_orbit_eV_per_atom": -0.704, "band_gap_with_spin_orbit_eV": 0.99, "least_direct_gap_with_spin_orbit_eV": 1.34, "dimensions_of_bonding": 3, "is_polar": false, "nearest_neighbours_Å": {"Sn–Cl": 2.63, "Sn–Se": 2.74, "Sn–Br": 3.15}, "neighbours": {"Sn": "1 Cl at 2.63 Å, 2 Se at 2.74 and 2.83 Å and 2 Br at 3.15 and 3.32 Å", "Se": "4 Sn (2 at 2.74 and 2 at 2.83 Å)", "Br": "4 Sn (2 at 3.15 and 2 at 3.32 Å)", "Cl": "2 Sn at 2.63 Å (180° apart)"}, "shortest_distances_of_other_pairs_Å": {"Sn–Sn": 3.53}, "lowest_mixture_of_other_formulas": [{"formula": "SnBrCl", "space_group": "Pnma", "share_of_atoms": 0.6, "formation_energy_eV_per_atom": -1.038, "structure_is_from": "OQMD"}, {"formula": "SnSe", "space_group": "Pnma", "share_of_atoms": 0.4, "formation_energy_eV_per_atom": -0.478, "structure_is_from": "the Materials Project"}], "energy_above_that_mixture_meV_per_atom": 100}, "structure": {"cell": {"a": 7.096, "b": 6.705, "c": 7.105, "beta": 111.31}, "sites": [["Sn", "4g", 0.2524, 0.3028, 0.0671], ["Se", "2e", 0, 0.4791, 0.25], ["Br", "2f", 0.5, 0.691, 0.25], ["Cl", "2a", 0, 0, 0]], "relaxed_in": "r²SCAN+rVV10", "before_relaxation": {"source": "a calculated one from the Alexandria database", "space_group": "P2/c", "cell": {"a": 7.179, "b": 6.943, "c": 7.275, "beta": 110.41}, "sites": [["Sn", "4g", 0.2468, 0.3045, 0.0587], ["Se", "2e", 0, 0.4775, 0.25], ["Br", "2f", 0.5, 0.6693, 0.25], ["Cl", "2a", 0, 0, 0]]}}, "notes_on_the_results": {"notes": ["Through its 2 Se, 2 Br and 1 Cl, Sn shares edges with 4 Sn, and corners with 5 Sn (Sn–Br/Se/Cl–Sn 68 to 180°).", "The formation energy is relative to grey Sn, trigonal Se, solid Br₂ and Cl₂ molecules.", "No moments survive from a start with parallel spins.", "The band gap is indirect, from Γ to the zone-boundary point k = (0, 0.5, 0). The least direct gap lies at Γ. Here k is in the reciprocal axes of the conventional cell.", "At its size, the gap in r²SCAN+rVV10 is typically 20 to 40% too narrow, by our tests, and can be under half the real one."], "on_the_method": {"known_error": "On compounds with a large volume per atom in our tests, it missed measured formation enthalpies by 0.06 eV per atom and volumes by 1.7% on average. Its competing phases and elements may have used any of our builds. Put on one zero, their energies agreed within 0.13 meV per atom in nine of ten, but about one magnetic run in fifty ended in another state."}}, "run_times": {"relaxation_and_ground_state": ["The learned potential PET-MAD, first guess at the structure, which DFT may not use (10 atoms): 10 s on 4 vCPUs (AMD EPYC).", "Our DFT code, r²SCAN+rVV10 single point, 2 runs (10 atoms): 5 s (3×3×3 k-mesh) and 9 s (36 k-points, spin-polarised) on 4 vCPUs (AMD EPYC).", "Our DFT code, r²SCAN+rVV10 relaxation, 2 runs (10 atoms): 6 s (150 k-points, 2 steps) and 7 s (36 k-points, 8 steps) on 16 vCPUs (AMD EPYC).", "Our DFT code, r²SCAN+rVV10 single point with band energies (10 atoms, 36 k-points, bands at 89 k-points): 6 s on 16 vCPUs (AMD EPYC).", "Our DFT code, r²SCAN+rVV10 single point with band energies (10 atoms, 36 k-points, bands at 21 k-points): 7 s on 4 vCPUs (AMD EPYC).", "Our DFT code, r²SCAN+rVV10+SOC single point with band energies (10 atoms, 3×3×3 k-mesh, bands at 13 k-points): 6 s on 16 vCPUs (AMD EPYC).", "Together these used 8.7 vCPU-minutes."]}}